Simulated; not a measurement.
{"formula": "KSb", "space_group": "P2_1/c", "property": "point defect", "of": {"defect": "Ge on Sb's site", "site": ["Sb", "4e", 0.3207, 0.5995, 0.2869]}, "method": {"name": "DD-RSH-CAM supercell at one k-point, with the atoms held where r²SCAN+rVV10 left them after a search in PBEsol, and corrected for its size", "program": "Our DFT code for the hybrid's energies, with VASP 6.6.1 for the search and the defect's orbitals, our DFT code for the band gap and the permittivities, and pydefect 0.10.1 for the correction", "known_error": "Four deep acceptors' levels were 0.4 to 1.2 eV deeper than measured. Those checks against measurement, and any on this hybrid's levels in the notes, took its energies from VASP, and weren't repeated with our DFT code's, which are used here."}, "notes": ["Charges from +1 to −1 were calculated, in a supercell of 48 atoms whose images lie 10.0 Å apart. There, at one mean-value k-point, away from Γ, VASP relaxed eleven defect structures with PBEsol, and then, with r²SCAN+rVV10, the best at each charge that the defect held. A relaxation stops, often at its first step in the second functional, once it is predicted to gain under 4 meV more in the first or 8 meV in the second, and that gain is counted. One that runs out of steps may have up to 50 meV left. The size correction (after Kumagai and Oba) uses a static permittivity of 8.4 to 12.5 by axis. Of two sites it is on the one that is lowest at a charge of −1, by 0.00 eV in PBEsol. Its other charges were started only there, and on another site its levels may differ.", "Only the nearest neighbours are listed, so longer bonds may be left out.", "The remaining notes are on the crystal's structure and ground state.", "Without spin–orbit coupling, a narrow gap in r²SCAN+rVV10 of a compound of Sb, Te, Hg or Tl can be too wide as well as too narrow."], "caution": "The crystal's structure or ground state is in some doubt; see the notes after the results.", "structure": {"cell": {"a": 7.149, "b": 6.932, "c": 13.352, "beta": 115.02}, "sites": [["K", "4e", 0.2205, 0.0992, 0.3313], ["K", "4e", 0.2403, 0.6675, 0.5325], ["Sb", "4e", 0.3175, 0.1677, 0.6217], ["Sb", "4e", 0.3207, 0.5995, 0.2869]], "relaxed_in": "r²SCAN+rVV10", "starting_structure": "a measured one from the Crystallography Open Database"}, "values": {"host_band_gap_eV": 1.48, "stable_charges": [1, 0, -1], "transition_levels": [{"charges": "+1/0", "above_valence_band_eV": 0.41, "below_conduction_band_eV": 1.07}, {"charges": "0/-1", "above_valence_band_eV": 0.99, "below_conduction_band_eV": 0.49}]}, "ground_state": {"method": "r²SCAN+rVV10", "program": "our DFT code", "energy_above_hull_meV_per_atom": 0, "magnetic_order": "none"}, "notes_on_the_results": {"notes": ["VASP then ran DD-RSH-CAM on three of the defect's structures and on the perfect cell, with the atoms held. Those are the states that were stable in r²SCAN or might become so, and the hybrid hasn't tested any other charge. The valence-band top is the perfect cell's highest level, moved by r²SCAN's step from its k-point to the true top, and the gap of 1.5 eV is DD-RSH-CAM's by our DFT code. These values leave out spin–orbit coupling, which narrows the ground state's gap by 0.03 eV. DD-RSH-CAM's share of exact exchange falls from 100% at short range to 14% at long range, which is the inverse of the crystal's electronic permittivity, and is half way between at 0.4 Å. Our DFT code then ran each of VASP's DD-RSH-CAM supercells again, with its own PAW files, starting from VASP's spins, and sought no other spin. The hybrid's energies and forces, the potentials for its size corrections and the perfect cell's levels are all our DFT code's. VASP's runs give only the shapes and heights of the defect's orbitals, which decide whether a state counts, and the atoms' shares of the spin.", "As the Fermi level rises through the gap, the defect's charge goes from +1 to 0, then −1. (+1/0) lies 0.41 eV above the valence-band top and 1.07 eV below the conduction-band bottom. (0/−1) lies 0.99 eV above the valence-band top and 0.49 eV below the conduction-band bottom.", "Counting from the valence-band top, the study from r²SCAN+rVV10's energies, in HSE06's gap of 1.2 eV, has (+1/0) at 0.13 eV; (0/−1) at 0.80 eV. That puts (+1/0) 1.10 eV and (0/−1) 0.43 eV below HSE06's conduction-band bottom.", "At a charge of −1, it has 2 Sb at 2.70 to 2.74 Å, where Sb had 2 Sb at 2.86 Å. At a charge of 0, with one unpaired electron and 58% of the atoms' spin on one Ge, it has 2 Sb at 2.72 Å, where Sb had 2 Sb at 2.86 Å. At a charge of +1, it has 3 Sb at 2.69 to 2.94 Å and 1 K at 3.26 Å, where Sb had 2 Sb at 2.86 Å, and lies 1.0 Å off the site, and one Sb atom has moved 0.9 Å towards the defect's site.", "The remaining notes are on the crystal's structure and ground state.", "Learned potentials relaxed some other structures of this formula and put them higher, and DFT didn't calculate them, so one may still be lower."]}, "run_times": {"this_property": ["Our DFT code, r²SCAN DFPT permittivity and Born charges with their ground state (16 atoms, 48 k-points, further k-points of its own for the field's response): 3.3 min on 16 vCPUs (Intel Xeon).", "Our DFT code, RPA@r²SCAN dielectric matrix at one q-point with its ground state (16 atoms, 2 k-points, 2,501 empty bands, 100 eV screening cutoff): 2.1 min on 16 vCPUs (AMD EPYC).", "Our DFT code, DD-RSH-CAM single point (16 atoms, 24 k-points): 1.7 min on 32 vCPUs (AMD EPYC).", "Our DFT code, DD-RSH-CAM's screened stand-in single point with band energies (16 atoms, 24 k-points, bands at 4 k-points): 3.4 min on 32 vCPUs (Intel Xeon).", "Our DFT code, r²SCAN single point (16 atoms, 18 k-points): 23 s on 4 vCPUs (Intel Xeon).", "Our DFT code, r²SCAN single point (16 atoms, 72 k-points): 11 s on 16 vCPUs (AMD EPYC).", "Our DFT code, r²SCAN single point with band energies, 3 runs (16 atoms, 48 k-points): from 7 s (bands at 33 k-points) to 18 s (bands at 91 k-points) on 16 vCPUs (AMD EPYC), summing to 34 s.", "Our DFT code, HSE06 single point with band energies (16 atoms, 24 k-points, bands at 4 k-points): 3.6 min on 32 vCPUs (AMD EPYC).", "Our DFT code, r²SCAN single point with band energies (16 atoms, 36 k-points, bands at 4 k-points): 18 s on 4 vCPUs (AMD EPYC).", "Our DFT code, r²SCAN DFPT Γ-point phonons, permittivity and Born charges with their ground state (16 atoms, 48 k-points, further k-points of its own for the field's response): 3.0 min on 16 vCPUs (AMD EPYC).", "pydefect, finite-size charge corrections, 14 runs: 2 to 4 s each on 4 vCPUs, summing to 35 s.", "Our DFT code, DD-RSH-CAM single point of a supercell, 4 runs (48 atoms, 1 k-point): from 4.1 min to 12 min (spin-polarised) on 4 vCPUs (Intel Xeon), summing to 27 min.", "Its runs, timed or not, include those on the perfect crystal, and the semilocal search for the defect's structures."]}}